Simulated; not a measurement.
{"formula": "C6H18Cl2N2O2", "space_group": "P-1", "property": "electric field gradients and quadrupole couplings", "method": {"name": "r²SCAN+rVV10", "program": "dft", "known_error": "In our tests on 74 crystals, 83 quadrupole couplings of various elements lay typically 10% from the measured ones, and within 25% four times in five, though small ones can be far off."}, "notes": ["The gradients are for atoms at rest. Vzz is the tensor's principal value of largest size. A coupling is the size of eQVzz/h, for the isotope's tabulated quadrupole moment Q (Stone, IAEA, INDC(NDS)-0833, 2021). A site's number counts its element's sites in the structure's order.", "Our tests had no ²H, and no ¹⁴N in a molecule. Where water or a CH₃, NH₃ or NH₄ group turns, a measured coupling is an average, and can be far smaller.", "The remaining notes are on the crystal's structure and ground state.", "In a crystal of molecules, the gap in r²SCAN+rVV10 was typically 35 to 45% narrower than by G₀W₀ in our tests."], "caution": "Some of these results are doubtful; see the notes after them.", "structure": {"cell": {"a": 7.88, "b": 8.966, "c": 8.942, "alpha": 117.4, "beta": 105.63, "gamma": 98.33}, "sites": [["C", "2i", 0.1224, 0.2587, 0.1274], ["C", "2i", 0.1738, 0.4418, 0.2915], ["C", "2i", 0.1975, 0.0761, 0.8655], ["C", "2i", 0.2383, 0.3973, 0.9795], ["C", "2i", 0.2847, 0.5743, 0.1507], ["C", "2i", 0.3129, 0.0724, 0.7535], ["H", "2i", -0.0198, 0.217, 0.0316], ["H", "2i", 0.0494, 0.036, 0.7857], ["H", "2i", 0.099, 0.358, 0.8803], ["H", "2i", 0.0764, 0.4421, 0.3579], ["H", "2i", 0.1815, 0.3936, 0.6171], ["H", "2i", 0.1414, 0.1638, 0.1697], ["H", "2i", 0.186, 0.2062, 0.4769], ["H", "2i", 0.1223, 0.8268, 0.5338], ["H", "2i", 0.2227, 0.9907, 0.9199], ["H", "2i", 0.271, 0.674, 0.1149], ["H", "2i", 0.2823, 0.1511, 0.6927], ["H", "2i", 0.3149, 0.4796, 0.3897], ["H", "2i", 0.321, 0.8138, 0.6467], ["H", "2i", 0.3384, 0.4042, 0.9177], ["H", "2i", 0.3178, 0.8932, 0.508], ["H", "2i", 0.3849, 0.2897, 0.1111], ["H", "2i", 0.4286, 0.615, 0.2455], ["H", "2i", 0.461, 0.1182, 0.8344], ["O", "2i", 0.1115, 0.2673, 0.5421], ["O", "2i", 0.1618, 0.5695, 0.2402], ["N", "2i", 0.2467, 0.2576, 0.0265], ["N", "2i", 0.2656, 0.889, 0.6002], ["Cl", "2i", 0.3057, 0.0288, 0.3314], ["Cl", "2i", 0.3347, 0.6684, 0.7937]], "relaxed_in": "r²SCAN+rVV10", "starting_structure": "a measured one from the Crystallography Open Database"}, "values": {"sites": {"C1": {"Vzz_1e21_V_per_m2": 4.03, "asymmetry": 0.22}, "C2": {"Vzz_1e21_V_per_m2": 3.72, "asymmetry": 0.37}, "C3": {"Vzz_1e21_V_per_m2": 3.76, "asymmetry": 0.32}, "C4": {"Vzz_1e21_V_per_m2": 3.81, "asymmetry": 0.14}, "C5": {"Vzz_1e21_V_per_m2": 3.73, "asymmetry": 0.44}, "C6": {"Vzz_1e21_V_per_m2": 3.63, "asymmetry": 0.5}, "H1": {"Vzz_1e21_V_per_m2": 2.57, "asymmetry": 0.07, "isotope": "2H", "quadrupole_coupling_size_MHz": 0.178, "highest_NQR_line_MHz": 0.137}, "H2": {"Vzz_1e21_V_per_m2": 2.5, "asymmetry": 0.08, "isotope": "2H", "quadrupole_coupling_size_MHz": 0.172, "highest_NQR_line_MHz": 0.133}, "H3": {"Vzz_1e21_V_per_m2": 2.58, "asymmetry": 0.07, "isotope": "2H", "quadrupole_coupling_size_MHz": 0.178, "highest_NQR_line_MHz": 0.137}, "H4": {"Vzz_1e21_V_per_m2": 2.69, "asymmetry": 0.08, "isotope": "2H", "quadrupole_coupling_size_MHz": 0.186, "highest_NQR_line_MHz": 0.143}, "H5": {"Vzz_1e21_V_per_m2": 3.59, "asymmetry": 0.12, "isotope": "2H", "quadrupole_coupling_size_MHz": 0.248, "highest_NQR_line_MHz": 0.193}, "H6": {"Vzz_1e21_V_per_m2": 2.53, "asymmetry": 0.08, "isotope": "2H", "quadrupole_coupling_size_MHz": 0.175, "highest_NQR_line_MHz": 0.135}, "H7": {"Vzz_1e21_V_per_m2": 3.34, "asymmetry": 0.12, "isotope": "2H", "quadrupole_coupling_size_MHz": 0.231, "highest_NQR_line_MHz": 0.18}, "H8": {"Vzz_1e21_V_per_m2": 2.28, "asymmetry": 0.06, "isotope": "2H", "quadrupole_coupling_size_MHz": 0.158, "highest_NQR_line_MHz": 0.121}, "H9": {"Vzz_1e21_V_per_m2": 2.58, "asymmetry": 0.07, "isotope": "2H", "quadrupole_coupling_size_MHz": 0.178, "highest_NQR_line_MHz": 0.137}, "H10": {"Vzz_1e21_V_per_m2": 2.65, "asymmetry": 0.07, "isotope": "2H", "quadrupole_coupling_size_MHz": 0.183, "highest_NQR_line_MHz": 0.141}, "H11": {"Vzz_1e21_V_per_m2": 2.63, "asymmetry": 0.08, "isotope": "2H", "quadrupole_coupling_size_MHz": 0.182, "highest_NQR_line_MHz": 0.14}, "H12": {"Vzz_1e21_V_per_m2": 2.55, "asymmetry": 0.07, "isotope": "2H", "quadrupole_coupling_size_MHz": 0.177, "highest_NQR_line_MHz": 0.136}, "H13": {"Vzz_1e21_V_per_m2": 2.81, "asymmetry": 0.06, "isotope": "2H", "quadrupole_coupling_size_MHz": 0.194, "highest_NQR_line_MHz": 0.149}, "H14": {"Vzz_1e21_V_per_m2": 2.75, "asymmetry": 0.06, "isotope": "2H", "quadrupole_coupling_size_MHz": 0.19, "highest_NQR_line_MHz": 0.146}, "H15": {"Vzz_1e21_V_per_m2": 2.96, "asymmetry": 0.05, "isotope": "2H", "quadrupole_coupling_size_MHz": 0.205, "highest_NQR_line_MHz": 0.156}, "H16": {"Vzz_1e21_V_per_m2": 2.18, "asymmetry": 0.02, "isotope": "2H", "quadrupole_coupling_size_MHz": 0.151, "highest_NQR_line_MHz": 0.114}, "H17": {"Vzz_1e21_V_per_m2": 2.54, "asymmetry": 0.08, "isotope": "2H", "quadrupole_coupling_size_MHz": 0.175, "highest_NQR_line_MHz": 0.135}, "H18": {"Vzz_1e21_V_per_m2": 2.61, "asymmetry": 0.05, "isotope": "2H", "quadrupole_coupling_size_MHz": 0.18, "highest_NQR_line_MHz": 0.138}, "O1": {"Vzz_1e21_V_per_m2": -13.8, "asymmetry": 0.77, "isotope": "17O", "quadrupole_coupling_size_MHz": 8.55, "highest_NQR_line_MHz": 2.35}, "O2": {"Vzz_1e21_V_per_m2": -18.8, "asymmetry": 0.86, "isotope": "17O", "quadrupole_coupling_size_MHz": 11.6, "highest_NQR_line_MHz": 3.15}, "N1": {"Vzz_1e21_V_per_m2": -2.54, "asymmetry": 0.37, "isotope": "14N", "quadrupole_coupling_size_MHz": 1.25, "highest_NQR_line_MHz": 1.06}, "N2": {"Vzz_1e21_V_per_m2": 2.67, "asymmetry": 0.42, "isotope": "14N", "quadrupole_coupling_size_MHz": 1.32, "highest_NQR_line_MHz": 1.13}, "Cl1": {"Vzz_1e21_V_per_m2": 1.36, "asymmetry": 0.91, "Vzz_axis": "at 12° to the line to its nearest atom, an H", "isotope": "35Cl", "quadrupole_coupling_size_MHz": 2.7, "highest_NQR_line_MHz": 1.52}, "Cl2": {"Vzz_1e21_V_per_m2": -2.08, "asymmetry": 0.74, "Vzz_axis": "at 88° to the line to its nearest atom, an H", "isotope": "35Cl", "quadrupole_coupling_size_MHz": 4.11, "highest_NQR_line_MHz": 2.23}}}, "ground_state": {"method": "r²SCAN+rVV10", "program": "dft", "energy_above_hull_meV_per_atom": 132, "magnetic_order": "none"}, "notes_on_the_results": {"notes": ["By Löwdin's projections, Cl1's p orbital along the axis of Vzz holds 1.87 electrons, and the two across it 1.92 each on average; Cl2's p orbital along the axis of Vzz holds 1.93 electrons, and the two across it 1.88 each on average. These counts move charge from anions to cations, so they compare only between sites with like neighbours, and to about 0.03 electron. In our tests an imbalance of under 0.2 electron followed the gradient poorly.", "Where the asymmetry is near 1, Vzz's sign and axis say little.", "The remaining notes are on the crystal's structure and ground state.", "Its volume ends 5% smaller than in the measured structure from which it began. The calculation leaves out thermal and zero-point expansion."]}, "run_times": {"this_property": ["r²SCAN+rVV10 single point with electric field gradients (60 atoms, 96 k-points): 30 s on 16 vCPUs (Intel Xeon).", "r²SCAN+rVV10 single point (60 atoms, 96 k-points): 39 s on 16 vCPUs (Intel Xeon).", "Together these used 18 vCPU-minutes."]}}